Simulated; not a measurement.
{"formula": "CmPo2O5Br", "space_group": "I4/mmm", "property": "altermagnetism and spin splitting", "method": {"name": "r²SCAN", "program": "dft", "known_error": "Its classing of a given order agreed with a second analysis for all 137 antiferromagnets in our tests, so it is as sure as the calculated order and structure."}, "notes": ["In the calculated order, spins are opposed in all of the Cm–Cm pairs at 3.94 Å and in none at 5.57 Å. The real crystal's pattern can be another.", "The values leave out spin–orbit coupling.", "The remaining notes are on the crystal's structure and ground state.", "Nearly all the compounds of Cm and Po from which the hull is built are copies of like elements' compounds, so a missing competing phase is likelier than usual.", "Without spin–orbit coupling, the gap in r²SCAN of a compound of Pb, Bi or Po can be far wider than the real one, as it is in PbTe and Bi₂Te₃.", "With spin–orbit coupling a gap in r²SCAN is usually too narrow, so it needn't be nearer the real one than the gap without.", "r²SCAN can choose the wrong magnetic order, or give one to a crystal that really has none."], "values": {"is_altermagnet": false, "largest_spin_moment_within_a_sphere_μB": 6.65}, "structure": {"cell": {"a": 5.571, "c": 19.018}, "sites": [["Cm", "4d", 0, 0.5, 0.25], ["Po", "4e", 0, 0, 0.1078], ["Po", "4e", 0, 0, 0.3718], ["Br", "4c", 0, 0.5, 0], ["O", "4e", 0, 0, 0.2664], ["O", "16m", 0.2343, 0.2343, 0.1605]], "relaxed_in": "r²SCAN", "starting_structure": "a guess, made by putting other elements into another crystal's structure, with its cell estimated from like compounds, by learned potentials and a fit to DFT's volumes"}, "ground_state": {"method": "r²SCAN", "program": "dft", "energy_above_hull_meV_per_atom": 0, "magnetic_order": "antiferromagnetic"}, "notes_on_the_results": {"notes": ["It isn't an altermagnet, since an inversion takes one spin's atoms to the other's, which makes the two spins' bands the same at every k-point. None of the orders that were searched is one."]}}